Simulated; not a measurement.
{"formula": "Cu", "space_group": "Fm-3m", "property": "the elastic constants, and the bulk, shear and Young's moduli", "method": {"name": "small strains, starting from the crystal as relaxed in BLYP", "program": "our DFT code", "run_in": "BLYP", "as_run": ["Our DFT code strained the relaxed crystal, in BLYP."], "in_general": "The cell is strained slightly along each independent direction, its atoms are relaxed, and the elastic constants are read from the stresses, in the ground state's own method and magnetic order. The moduli are Hill's means for a dense polycrystal at 0 K. They say how a perfect crystal gives at first, and nothing of when it yields or breaks. Our DFT code, VASP or ABINIT gives the forces and stresses, and our own scripts fit the constants to them. Outside our DFT code they also relax the atoms, and they correct VASP's stress for its cutoff."}, "notes": ["Our DFT code strained the relaxed crystal, in BLYP."], "structure": {"cell": {"a": 3.702}, "sites": [["Cu", "4a", 0, 0, 0]], "relaxed_in": "BLYP", "starting_structure": "a measured one from the Crystallography Open Database"}, "values": {"bulk_modulus_in_GPa": 116, "shear_modulus_in_GPa": 37, "Young's_modulus_in_GPa": 100}, "notes_on_the_results": {"notes": ["Elastic constants in GPa (atoms relaxed under strains of about 2%): C₁₁ = 144, C₁₂ = 102, C₄₄ = 53.5.", "A polycrystal, by Hill's mean: bulk modulus 116 GPa, shear modulus 36.8 GPa, Young's modulus 99.9 GPa, Poisson's ratio 0.36."]}, "run_times": {"this_calculation": ["Our DFT code, BLYP relaxation in a fixed cell for the elastic constants, 2 runs (1 atom, 31×31×31 k-mesh, 1 step): 8 to 10 s each on 4 vCPUs (AMD EPYC)."]}}